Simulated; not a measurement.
{"formula": "Y5PtIn4", "space_group": "P4/mmm", "property": "magnetic moments under pressure", "method": {"name": "r²SCAN, from cells of slightly less and more volume with the shape and atoms relaxed, at 0 K", "program": "dft", "known_error": "In our tests of r²SCAN on three strongly magnetic metals, the net moment's fall with pressure was within 12% of the measured one in two of them, but three times too small in YFe₂, and in 29 crystals whose d ln m/d ln V was 1 or more, another meta-GGA found no magnetic order in half, and typically differed by a factor of two in the rest."}, "notes": ["The values leave out spin–orbit coupling."], "caution": "The crystal's structure or ground state is in some doubt; see the notes after the results.", "values": {"log_moment_slope_with_log_volume": -0.06, "hydrostatic_bulk_modulus_GPa": 67.4}, "structure": {"cell": {"a": 3.511, "c": 20.637}, "sites": [["Y", "1a", 0, 0, 0], ["Y", "2g", 0, 0, 0.2086], ["Y", "2g", 0, 0, 0.4181], ["Pt", "1d", 0.5, 0.5, 0.5], ["In", "2h", 0.5, 0.5, 0.1042], ["In", "2h", 0.5, 0.5, 0.3116]], "relaxed_in": "r²SCAN", "starting_structure": "a calculated one from the Alexandria database"}, "ground_state": {"method": "r²SCAN", "program": "dft", "energy_above_hull_meV_per_atom": 48, "magnetic_order": "ferrimagnetic", "kind_of_order_is_decided_in_this_method": false}, "notes_on_the_results": {"notes": ["With 2% less and more volume (steps of 0.02 in ln V), and the shape and atoms relaxed, in the same magnetic order, the pressure changes by +1.40 and −1.29 GPa, which is a bulk modulus of 67.4 GPa. Each 1% of volume changes a by 0.34% and c by 0.32%.", "The integral of the spin density's size, which is 0.11 μB per atom, changes by +0.40% when squeezed and by +0.17% when stretched, so d ln m/d ln V is −0.06. The net moment changes by −0.014 and +0.008 μB per formula unit.", "The remaining notes are on the crystal's structure and ground state.", "The magnetic order is undecided, since the lowest states are too close to rank with confidence. DFT often gives a metal weak moments that the real one lacks, so this one's may not be real."]}, "run_times": {"this_property": ["r²SCAN relaxation in a fixed cell, 5 runs (10 atoms, 392 k-points, spin-polarised): from 17 s (1 step) to 46 s (3 steps) on 16 vCPUs (AMD EPYC), summing to 2.5 min."]}}